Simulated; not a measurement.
{"formula": "FeAsSe", "space_group": "P2_1", "property": "elastic stiffness", "method": {"name": "r²SCAN, from the stresses under strains of about 1% with the atoms relaxed, at 0 K", "program": "dft", "known_error": "In our tests of r²SCAN on semiconductors and insulators without moments, the bulk modulus was typically 6% from the measured one (167 crystals), and the shear modulus 4%, mostly too high (57)."}, "notes": ["The constants are the independent ones, in Voigt's notation, with x along a and y in the plane of a and b.", "The first three moduli are a polycrystal's, as Hill's means of Reuss's and Voigt's bounds, and they give the sound speeds and the Debye temperature. The hydrostatic bulk modulus is a single crystal's, in the limit of zero pressure. The minimum conductivity is Cahill's estimate of what vibrations alone would carry in the same solid fully disordered, at high temperature, and isn't the crystal's.", "An elastically stable crystal can still have unstable vibrations."], "values": {"bulk_modulus_GPa": 134, "shear_modulus_GPa": 111, "young_modulus_GPa": 260, "poisson_ratio": 0.18, "elastically_stable": true, "elastic_constants_GPa": {"C11": 289, "C12": 49.9, "C13": 59.9, "C22": 326, "C23": 46.8, "C33": 287, "C44": 106, "C55": 94.1, "C66": 118, "C15": 5.5, "C25": -10.4, "C35": -29.0, "C46": -22.2}, "density_g_per_cm3": 7.37, "hydrostatic_bulk_modulus_GPa": 133, "bulk_modulus_bounds_GPa": [133, 135], "shear_modulus_bounds_GPa": [108, 113], "universal_anisotropy_index": 0.25, "bulk_over_shear_modulus": 1.21, "young_moduli_along_x_y_z_GPa": [270, 312, 261], "linear_compressibilities_along_x_y_z_per_TPa": [2.48, 2.33, 2.68], "longitudinal_sound_speed_km_per_s": 6.18, "transverse_sound_speed_km_per_s": 3.88, "mean_sound_speed_km_per_s": 4.27, "debye_temperature_K": 507, "minimum_lattice_thermal_conductivity_W_per_m_K": 1.2}, "measured": ["Measured on FeAsSe (arsenopyrite type, P21/c): density 7.24 g/cm³ (298 K, X-ray density)."], "structure": {"cell": {"a": 5.914, "b": 5.842, "c": 5.967, "beta": 113.57}, "sites": [["Fe", "2a", 0.2234, 0, 0.4619], ["Fe", "2a", 0.2267, 0.4971, 0.9604], ["As", "2a", 0.1516, 0.1418, 0.0797], ["As", "2a", 0.3518, 0.6364, 0.3767], ["Se", "2a", 0.157, 0.3691, 0.5752], ["Se", "2a", 0.3497, 0.874, 0.8803]], "relaxed_in": "r²SCAN", "starting_structure": "a calculated one from the Open Quantum Materials Database"}, "ground_state": {"method": "r²SCAN", "program": "dft", "energy_above_hull_meV_per_atom": 62, "magnetic_order": "none"}, "notes_on_the_results": {"notes": ["The remaining notes are on the crystal's structure and ground state.", "At its size, the gap in r²SCAN is typically 20 to 40% too narrow, by our tests, and can be under half the real one."]}, "run_times": {"this_property": ["r²SCAN relaxation in a fixed cell for the elastic constants, 8 runs (12 atoms, 280 k-points): from 52 s (4 steps) to 1.7 min (5 steps) on 16 vCPUs (AMD EPYC), summing to 10 min."]}}